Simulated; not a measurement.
{"formula": "Ti", "space_group": "P6_3/mmc", "property": "phonon-limited electrical resistivity", "method": {"name": "Harmonic phonons and their coupling to the electrons by linear response in r²SCAN, without spin–orbit coupling, and then the Boltzmann equation, whose result our own script scales to the converged plasma energy", "program": "dft", "known_error": "In our tests it gave 0.8 to 1.4 times the measured resistivities of 15 elements, and over twice that of Cd."}, "notes": ["The mesh of phonons stands for a supercell 12 Å wide. The electrons' smearing of 0.4 eV, with which the phonons were calculated, can hide a weak charge-density wave.", "The resistivity that is given without an axis is the inverse of the conductivity's mean over directions, the mean free path is a mean too, and the plasma energy a root mean square.", "In our tests on 20 superconductors, λ in r²SCAN was typically 1.5 times the value inferred from experiment.", "The remaining notes are on the crystal's structure and ground state.", "A real form can lie above another if it is made at high pressure or temperature. DFT can also misrank two forms, as r²SCAN puts rutile above anatase, and hcp Co above bcc."], "caution": "The crystal's structure or ground state is in some doubt; see the notes after the results.", "structure": {"cell": {"a": 2.936, "c": 4.638}, "sites": [["Ti", "2c", "1/3", "2/3", 0.25]], "relaxed_in": "r²SCAN", "starting_structure": "a measured one from the Crystallography Open Database"}, "values": {"resistivity_300K_microohm_cm": 47, "resistivity_by_axis_300K_microohm_cm": {"a": 48, "c": 46}, "resistivity_rise_300K_percent_per_K": 0.36, "resistivity_77K_microohm_cm": 7.3, "resistivity_of_8nm_wire_along_best_of_three_axes_300K_microohm_cm": 59, "current_weighted_mean_free_path_300K_nm": 2.8, "drude_lifetime_300K_fs": 6.8, "electronic_thermal_conductivity_by_wiedemann_franz_300K_W_per_m_K": 16, "plasma_energy_eV": 3.9, "root_mean_square_fermi_speed_1e6_m_per_s": 0.36, "states_of_both_spins_at_fermi_level_per_eV_per_atom": 0.78, "electron_phonon_coupling_lambda": 0.56, "transport_electron_phonon_coupling": 0.64, "phonon_energy_below_which_half_of_the_transport_coupling_lies_meV": 15}, "measured": ["The measured resistivity is 42 μΩ cm, at 293 K (quoted by Wikipedia).", "A measured resistivity includes scattering by defects, and in a magnet by spins.", "Measured: electron–phonon coupling constant 0.38 (hcp).", "Measured: electron–phonon coupling constant 0.38 (empirical, from tunnelling, Tc and specific heat).", "Measured: plasma energy 2.52 eV (Drude fit by eye to infrared optical constants).", "Measured: resistivity 42 μΩ cm (bulk).", "Measured: resistivity 45.35 μΩ cm (single crystal, in the basal plane, 273 K).", "Measured: resistivity 48 μΩ cm (hexagonal, single crystal, along c, 298 K).", "Measured: resistivity 45.4 μΩ cm (hexagonal, single crystal, in the basal plane, 298 K).", "Measured: resistivity 48 μΩ cm (single crystal, along c, 273 K).", "Measured: resistivity 42 μΩ cm (α, hcp, 293 K)."], "ground_state": {"method": "r²SCAN", "program": "dft", "energy_above_hull_meV_per_atom": 22, "magnetic_order": "none"}, "notes_on_the_results": {"notes": ["In μΩ cm, the resistivity is 1207 times the transport coupling, λ_tr, over the square of the plasma energy in eV, times 0.95 for how fully 300 K excites the phonons, and times 0.98 for the rest: the current favours the states that scatter least, and the bands change within kT of the Fermi level. The rise with temperature and the value at 77 K are by Ziman's formula, which at 77 K lay 10 to 80% above the full Boltzmann equation in our tests.", "The mean free path is so short that a real crystal's resistivity would begin to saturate, below the value given. The wire is a square one along c, the best of three directions at right angles, whose walls scatter every electron diffusely.", "The mean free path isn't scaled to the converged plasma energy, and its convergence with the mesh for the Fermi surface wasn't checked. With an eighth of the points on the mesh for the Fermi surface, the resistivity comes out within 1%, and the wire's differs by 1%. The full mesh's density of states is within 3% of the converged one. The phonons' own mesh wasn't refined. The phonons were calculated directly at only some of the wavevectors that would double the primitive cell, so an instability there could be missed. They are only interpolated at q = (0, 0, 0.5) and q = (0.5, 0, 0.5) in the reciprocal axes of the cell that is given.", "The remaining notes are on the crystal's structure and ground state.", "The crystal lies 22 meV per atom above another structure of this formula, one from the Materials Project in space group P6/mmm."]}, "run_times": {"this_property": ["r²SCAN single point (2 atoms, 320 k-points): 1 s on 4 vCPUs (AMD EPYC).", "r²SCAN relaxation, 2 runs (2 atoms): 5 s (3,179 k-points, 4 steps) and 6 s (7,406 k-points, 2 steps) on 4 vCPUs (AMD EPYC).", "r²SCAN DFPT electron–phonon coupling with its ground state, Boltzmann resistivity and Eliashberg equations (2 atoms, 1,296 k-points, 48-point q-mesh, 48,000-point fine k- and q-mesh): 14 min on 16 vCPUs (AMD EPYC).", "Together these used 3.6 vCPU-hours."]}}